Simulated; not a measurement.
{"film": "amorphous In–Ga–Zn oxide (In:Ga:Zn = 1:3:2)", "defect": "one added H", "series": "Added H atoms in amorphous In–Ga–Zn oxide (In:Ga:Zn = 1:3:2), from site to site", "method": "Plane-wave PAW DFT in our DFT code, at the one k-point (¼, ¼, ¼) and at the film's own fixed lattice. r²SCAN found the structures, with the middle of a smooth cutoff at 330 eV in the searches and then at 540 eV. HSE06, DD-PBE0 and HISS are single points at those structures, at 510 eV. DD-PBE0 has 1/ε∞ = 0.294 of exact exchange, by the film's calculated ε∞, and HISS is a double range-separated hybrid. An even number of electrons was relaxed without spin, and then tested for a lower magnetic state in r²SCAN, but in the hybrids only at saddles with a narrow gap. \"HSE06, relaxed\" is no single point, but has each structure converged again in HSE06. At each charge DFT relaxed starting structures about the site, and for a full shell that stayed there a learned potential proposed more. The lowest form at the site was taken, which needn't be the lowest in the cell. Where hops were searched, it then settled, step by step, into any lower minimum that it reaches with its electrons kept, either over less than 0.2 eV or, if that minimum is no hop away, by a way no higher than its lowest hop. Values are for the settled form unless they say otherwise. H was searched throughout one sphere, of radius 3.5 Å about an O, so its forms lie at different places. At +1 it's a hydroxyl. At −1 it was searched as H⁻ on metal, and separately as a hydroxyl beside two electrons that metals trap within 4.2 Å of the H, and a level takes the lower of those in each method unless it says otherwise. That second search mostly began by drawing two metals together as the O between them made way. It had no learned potential, hops or settling, so how fast its form arises is unknown, and charge 0 wasn't started from it. A hop moves an O or H by over 1.5 Å to another site, or changes what an H is bonded to. It keeps any trapped electrons at every minimum and saddle on its way, and in r²SCAN has a barrier back of at least 0.15 eV. Its barrier is r²SCAN's highest saddle over the start, with no zero-point energy or correction for images. Where it has several, those within 0.1 eV of that one were tested too, and some lower ones, as where its prefactor is large. Its rate adds the waiting time over any of them that lengthens the wait by a quarter or more in some method. An untested one may still be the slowest. A rate is along that one way, and counts no time in any minimum but the start. A hop's end may fall further. A single hop may be undone, so these aren't the activation energies of diffusion. Climbing-image nudged elastic bands (NEBs) ran towards the likeliest neighbouring minima. A saddle was sought at each hump, and any that converged was relaxed down both sides, until saddles, or NEBs with no hump, joined the two ends, or a few rounds had run. The lowest hops found are given, with each sort of end in turn. Rates are from harmonic transition-state theory with quantum modes and no thermal expansion, times Skodje and Truhlar's tunnelling factor for a parabolic barrier. A prefactor is one saddle's rate divided by exp(−barrier/kT), so it includes the zero-point energy, which the barrier leaves out. Every method's rate has r²SCAN's prefactor, in which any other mode within 15 cm⁻¹ of zero counts as 15. The modes are the whole cell's, at the lower cutoff. Structures and charges are r²SCAN's. In, Ga and Zn count as bonded to O within 2.65, 2.35 and 2.5 Å, and to H within 2.45, 2.2 and 2.25. A bond to O is broken or made if it passes that by 0.15 Å on both sides. Coordinates are in Å from the O, the vacant site, the H or the middle of two H.", "film's_making": "The film is modelled by 8 cubic, periodic and stoichiometric cells of 168 atoms, with no surface and no hydrogen of their own. A learned potential cooled each from a melt, at 10 K/ps from 1,900 to 700 K, at no pressure. r²SCAN relaxed the cells to zero pressure, though a cube keeps a shear stress of about 1 GPa, and aged them: it put a vacancy (neutral, and +2) or a proton at each O, or a hydride beside each metal atom, relaxed, undid that and relaxed again, and kept any form that was over 0.04 eV lower with no O–O or metal–metal bond. A wider search can still find lower ones. A sputtered or ALD film isn't made so, and its structure may differ.", "known_errors": "At 34 sites r²SCAN's search was repeated with twice the effort and another seed. Of their 50 lowest barriers, 37 stayed within 0.05 eV. The rest moved by a median of 24%, and three several-fold, mostly as the defect began in another form. At the full cutoff and with opposite finite differences, 12 hops' r²SCAN prefactors moved by 0.08 of a decade (root mean square; 20%), but the harmonic approximation itself wasn't tested. Converged again in cells eight times as large, in r²SCAN at the lower cutoff, 61 barriers moved by 0.10 eV (root mean square; 12% of their mean), and most where the defect rearranges the film widely. Nine more had saddles whose filled level lay over r²SCAN's conduction edge or within 0.3 eV of it, and at least four of those ionised. Even with their electrons kept at the defect, the nine fell by 25% on average (17% in HSE06 at those structures), and two by over 75%. At the same structures, 31 r²SCAN barriers differed in VASP by 0.05 eV (root mean square; 6%). Against the RPA at the same structures, 36 barriers of defects with H were on average 12% lower in r²SCAN, and 7 to 8% in HSE06 and DD-PBE0, while HISS's scattered by 12%. For 24 of bare vacancies, the root mean square difference was 5% in HSE06 and DD-PBE0, 10% in r²SCAN and 14% in HISS. ", "lab_check": "We found no measurement of single hops in a film, or of H⁻'s, so only H⁺'s long-range diffusion was tested. For H⁺ in crystalline In₂O₃, HSE06's diffusivity at 450 °C was 6 times the measured one, within our bar of 30 times, but its activation energy was 44% (0.21 eV) too high, which misses our bar of 25%. In amorphous InGaZnO₄, HSE06's diffusivity (a geometric mean of eight cells) was off from four measured ones by a factor of 12 (from the logarithms' root mean square), within the bar of 30, being about 12 times too low at 100 °C and 19 times too high at 400. Its activation energy was 54% (0.44 eV) over the slope through those four, which misses the bar of 25%, and the other methods' were 46 to 68% over. The search was widened after the first comparison, in which HSE06 had a factor of 14 and 61%. The four are from one study, by way of a later paper's figure, of films rich in H whose ratio we took to be 1:1:1, and don't lie on one line: deuterium's slope up to 200 °C is 0.89 eV, and H's from 300 °C is 1.29. In crystalline ZnO, where we set no bar as measured slopes disagree, HSE06's diffusivity at 300 °C was about 85 times two measured ones, which traps may lower. Models of films' anneals and transistors' drift that were built on like calculations have missed their tests against measurements.", "cell": {"atoms": "In12 Ga36 Zn24 O96", "side_Å": 12.82, "film's_density_g/cm³": 5.48}, "site": "cell 1, site 145, an O that was chosen at random, apart from its cell's others", "charges": [{"charge": "+1", "start": {"hydrogen_is": "a hydroxyl", "hydrogen": [{"nearest_O_Å": 0.984, "next_O_Å": 1.89, "between_those_O_Å": 2.86, "nearest_O's_metals": "Zn at 1.97 Å (4 O), In at 2.11 Å (6 O)", "Bader_charge_e": 0.62}]}, "search": "15 relaxations at neighbouring places, 35 NEBs and 34 saddles", "hops": [{"hop": "the proton moves to another O", "saddles_on_the_way": 2, "H_moves_Å": [4.42], "film's_change": {"furthest_move": "O by 0.38 Å", "bonds_broken": "1 In–O"}, "saddle": {"its_unstable_mode_moves_most": "H", "hydrogen": [{"nearest_O_Å": 1.2, "next_O_Å": 1.23, "between_those_O_Å": 2.42, "nearest_O's_metals": "Zn at 1.93 Å (4 O), In at 2.06 Å (5 O), In at 2.19 Å (5 O)", "Bader_charge_e": 0.6}], "atoms_within_3.5_Å_of_the_moving_H_xyz": "H 0.00 0.00 0.00; O -1.08 -0.02 0.51; O 0.98 0.15 -0.73; In -1.82 -0.84 -1.23; In -0.96 2.16 0.38; Zn -0.61 -0.16 2.38; O -1.45 1.44 -1.62; Zn 1.07 -2.40 -0.03; O -0.73 -2.55 -0.82; O 0.01 1.66 2.23; Ga 2.77 -0.16 -0.24; O 0.45 -1.84 2.07; In 0.64 1.20 -2.53; O -0.72 -0.95 -3.02; O 2.73 -1.71 0.77; O 1.81 -2.15 -1.94; O 0.48 3.41 -0.44; O 3.11 1.35 0.74", "imaginary_wavenumber_cm⁻¹": 691}, "end": {"hydrogen_is": "a hydroxyl", "hydrogen": [{"nearest_O_Å": 0.973, "next_O_Å": 2.16, "between_those_O_Å": 2.68, "nearest_O's_metals": "Ga at 1.97 Å (4 O), In at 2.20 Å (6 O)", "Bader_charge_e": 0.56}]}, "end_over_the_start_eV": {"r²SCAN": 0.66, "HSE06": 0.7, "DD-PBE0": 0.71, "HISS": 0.77, "HSE06, relaxed": 0.7}, "barrier_eV": {"r²SCAN": 0.99, "HSE06": 1.0, "DD-PBE0": 1.0, "HISS": 1.02, "HSE06, relaxed": 0.99}, "barrier's_range_across_methods": {"eV": 0.04, "percent_of_their_mean": 4}, "zero-point_change_eV": -0.09, "other_saddles_that_slow_it": [{"over_r²SCAN's_highest_eV": {"r²SCAN": -0.01, "HSE06": 0.0, "DD-PBE0": -0.01, "HISS": -0.05}, "imaginary_wavenumber_cm⁻¹": 120, "zero-point_change_eV": 0.02, "prefactor_THz": {"100 °C": 5.3, "250 °C": 6.9, "400 °C": 7.9}}], "rates": {"100 °C": {"prefactor_THz": 79.0, "log10_of_the_rate_per_second": {"r²SCAN": -0.5, "HSE06": -0.8, "DD-PBE0": -0.7, "HISS": -0.6, "HSE06, relaxed": -0.7}, "range_in_decades": 0.3, "H's_rate_over_D's": 1.2}, "250 °C": {"prefactor_THz": 37.0, "log10_of_the_rate_per_second": {"r²SCAN": 3.3, "HSE06": 3.1, "DD-PBE0": 3.2, "HISS": 3.3, "HSE06, relaxed": 3.2}, "range_in_decades": 0.2, "H's_rate_over_D's": 1.3}, "400 °C": {"prefactor_THz": 25.0, "log10_of_the_rate_per_second": {"r²SCAN": 5.4, "HSE06": 5.3, "DD-PBE0": 5.3, "HISS": 5.4, "HSE06, relaxed": 5.3}, "range_in_decades": 0.2, "H's_rate_over_D's": 1.3}}, "notes": ["Its rates, and H's over D's (in r²SCAN), count the other saddle given too, while the barrier and the prefactor beside them are those of r²SCAN's highest alone. A height over it is from single points at both saddles, as the search left them, with spin tested only at a narrow gap. Relaxed HSE06 takes HSE06's."]}, {"hop": "the proton moves to another O", "saddles_on_the_way": 1, "at_the_highest": "a rearrangement on the way", "H_moves_Å": [1.94], "film's_change": {"furthest_move": "Zn by 1.38 Å", "move_over_0.5_Å": "1 Zn", "bonds_broken": "1 Zn–O", "bonds_made": "1 Zn–O"}, "saddle": {"its_unstable_mode_moves_most": "Zn", "hydrogen": [{"nearest_O_Å": 1.013, "next_O_Å": 1.58, "between_those_O_Å": 2.53, "nearest_O's_metals": "Ga at 1.88 Å (4 O), Zn at 1.91 Å (3 O)", "Bader_charge_e": 0.61}], "moving_O's_metals": "Zn at 1.90 Å (3 O), Zn at 1.99 Å (4 O), In at 2.04 Å (4 O)", "atoms_within_3.5_Å_of_the_moving_O_xyz": "O 0.00 0.00 0.00; Zn -0.33 -0.70 -1.73; Zn -0.86 1.78 0.22; In -0.32 -1.07 1.70; O 0.84 2.67 0.66; Zn 2.20 -1.98 0.15; O -2.11 -1.99 1.18; O -2.52 1.15 1.54; O -1.51 -2.15 -1.86; O 1.29 -2.40 1.76; O 0.65 -0.10 -3.23; O 0.59 2.56 -2.10; Ga 2.27 2.01 1.55; O 2.70 0.34 2.15; O 1.76 -2.52 -1.63", "imaginary_wavenumber_cm⁻¹": 51}, "end": {"hydrogen_is": "a hydroxyl", "hydrogen": [{"nearest_O_Å": 0.995, "next_O_Å": 1.66, "between_those_O_Å": 2.59, "nearest_O's_metals": "Ga at 1.88 Å (4 O), Zn at 2.02 Å (4 O)", "Bader_charge_e": 0.61}]}, "end_over_the_start_eV": {"r²SCAN": 1.17, "HSE06": 1.18, "DD-PBE0": 1.21, "HISS": 1.29, "HSE06, relaxed": 1.18}, "barrier_eV": {"r²SCAN": 1.33, "HSE06": 1.33, "DD-PBE0": 1.36, "HISS": 1.42, "HSE06, relaxed": 1.34}, "barrier's_range_across_methods": {"eV": 0.09, "percent_of_their_mean": 7}, "zero-point_change_eV": -0.01, "rates": {"100 °C": {"prefactor_THz": 4.0, "log10_of_the_rate_per_second": {"r²SCAN": -5.3, "HSE06": -5.4, "DD-PBE0": -5.7, "HISS": -6.6, "HSE06, relaxed": -5.5}, "range_in_decades": 1.2, "H's_rate_over_D's": 1.1}, "250 °C": {"prefactor_THz": 3.7, "log10_of_the_rate_per_second": {"r²SCAN": -0.2, "HSE06": -0.3, "DD-PBE0": -0.5, "HISS": -1.1, "HSE06, relaxed": -0.3}, "range_in_decades": 0.9, "H's_rate_over_D's": 1.1}, "400 °C": {"prefactor_THz": 3.5, "log10_of_the_rate_per_second": {"r²SCAN": 2.6, "HSE06": 2.6, "DD-PBE0": 2.4, "HISS": 1.9, "HSE06, relaxed": 2.5}, "range_in_decades": 0.7, "H's_rate_over_D's": 1.1}}}, {"hop": "the proton moves to another O", "saddles_on_the_way": 2, "H_moves_Å": [3.48], "film's_change": {"furthest_move": "Zn by 1.08 Å", "move_over_0.5_Å": "2 Zn and 1 O", "bonds_broken": "2 Zn–O", "bonds_made": "1 Zn–O"}, "saddle": {"its_unstable_mode_moves_most": "H", "hydrogen": [{"nearest_O_Å": 1.233, "next_O_Å": 1.24, "between_those_O_Å": 2.42, "nearest_O's_metals": "Zn at 1.96 Å (5 O), Zn at 2.02 Å (4 O), In at 2.13 Å (6 O)", "Bader_charge_e": 0.61}], "atoms_within_3.5_Å_of_the_moving_H_xyz": "H 0.00 0.00 0.00; O 1.10 -0.45 0.34; O -0.82 0.53 -0.75; In 1.16 -0.38 -1.79; O -0.11 -2.11 -1.36; O -0.42 1.47 2.06; Zn 0.81 -2.45 0.24; Zn 1.84 0.79 1.67; Ga -2.32 -0.15 -1.66; In -1.99 2.06 0.53; O 1.58 3.07 -0.41", "imaginary_wavenumber_cm⁻¹": 1047}, "end": {"hydrogen_is": "a hydroxyl", "hydrogen": [{"nearest_O_Å": 0.979, "next_O_Å": 2.07, "between_those_O_Å": 2.91, "nearest_O's_metals": "Zn at 2.00 Å (4 O), Zn at 2.10 Å (4 O), In at 2.20 Å (5 O)", "Bader_charge_e": 0.6}]}, "end_over_the_start_eV": {"r²SCAN": 0.97, "HSE06": 0.99, "DD-PBE0": 1.0, "HISS": 1.04, "HSE06, relaxed": 0.99}, "barrier_eV": {"r²SCAN": 1.42, "HSE06": 1.46, "DD-PBE0": 1.5, "HISS": 1.6, "HSE06, relaxed": 1.46}, "barrier's_range_across_methods": {"eV": 0.18, "percent_of_their_mean": 12}, "zero-point_change_eV": -0.12, "rates": {"100 °C": {"prefactor_THz": 1200.0, "log10_of_the_rate_per_second": {"r²SCAN": -4.1, "HSE06": -4.7, "DD-PBE0": -5.2, "HISS": -6.6, "HSE06, relaxed": -4.6}, "range_in_decades": 2.5, "H's_rate_over_D's": 4.9}, "250 °C": {"prefactor_THz": 340.0, "log10_of_the_rate_per_second": {"r²SCAN": 0.8, "HSE06": 0.4, "DD-PBE0": 0.0, "HISS": -0.9, "HSE06, relaxed": 0.5}, "range_in_decades": 1.8, "H's_rate_over_D's": 3.0}, "400 °C": {"prefactor_THz": 180.0, "log10_of_the_rate_per_second": {"r²SCAN": 3.6, "HSE06": 3.3, "DD-PBE0": 3.0, "HISS": 2.2, "HSE06, relaxed": 3.3}, "range_in_decades": 1.4, "H's_rate_over_D's": 2.3}}}]}, {"charge": "−1", "start": {"hydrogen_is": "H on metal", "hydrogen": [{"nearest_O_Å": 2.477, "its_metals": "Zn at 1.67 Å (3 O), In at 1.81 Å (5 O)", "Bader_charge_e": -0.39}]}, "search": "22 relaxations at neighbouring places, 15 NEBs and 20 saddles", "ionising": "It can give electrons to the conduction band, as it becomes a hydroxyl. In r²SCAN the lowest such way found has its top 1.53 eV over the start. That is only an upper bound, and has no rate, since the band lies well over its true edge at this k-point.", "hops": [{"hop": "from H on metal to a hydroxyl", "saddles_on_the_way": 1, "H_moves_Å": [2.14], "film's_change": {"furthest_move": "Zn by 0.60 Å", "move_over_0.5_Å": "1 Zn", "bonds_broken": "2 Zn–O"}, "saddle": {"its_unstable_mode_moves_most": "H", "hydrogen": [{"nearest_O_Å": 1.496, "its_metals": "Zn at 1.78 Å (3 O), In at 1.93 Å (5 O)", "Bader_charge_e": -0.12}], "atoms_within_3.5_Å_of_the_moving_H_xyz": "H 0.00 0.00 0.00; O -0.67 1.31 0.29; Zn 1.32 -0.23 1.18; In 0.79 -0.63 -1.65; In 1.07 2.43 -0.33; O 0.84 1.50 -2.27; O -1.21 -0.29 -2.62; O 2.08 1.56 1.32; Ga -2.12 1.98 -0.54; O -2.36 -1.57 1.13; O 0.50 -0.93 2.91; O 2.59 -1.79 1.21; Zn -1.30 -1.74 2.64; O 1.56 -2.60 -1.61; O 3.10 0.14 -1.54; O -0.04 -3.36 0.93", "imaginary_wavenumber_cm⁻¹": 1048}, "end": {"hydrogen_is": "a hydroxyl", "hydrogen": [{"nearest_O_Å": 0.974, "next_O_Å": 2.17, "between_those_O_Å": 3.09, "nearest_O's_metals": "Ga at 1.85 Å (4 O), In at 2.38 Å (5 O)", "Bader_charge_e": 0.58}], "trapped_electrons": {"of_the_highest_filled_level": "In with 5 O has 22% (and gains 0.69 e), Zn with 3 O has 18% (and gains 0.37 e)", "closest_of_those_metals": "In–Zn at 2.64 Å, against 3.38 in the perfect film"}}, "end_over_the_start_eV": {"r²SCAN": -0.53, "HSE06": -0.62, "DD-PBE0": -0.59, "HISS": -0.5}, "barrier_eV": {"r²SCAN": 0.57, "HSE06": 0.55, "DD-PBE0": 0.57, "HISS": 0.62}, "barrier's_range_across_methods": {"eV": 0.07, "percent_of_their_mean": 12}, "zero-point_change_eV": -0.04, "rates": {"100 °C": {"prefactor_THz": 37.0, "log10_of_the_rate_per_second": {"r²SCAN": 5.9, "HSE06": 6.1, "DD-PBE0": 5.9, "HISS": 5.2}, "range_in_decades": 0.9, "H's_rate_over_D's": 3.1}, "250 °C": {"prefactor_THz": 19.0, "log10_of_the_rate_per_second": {"r²SCAN": 7.8, "HSE06": 8.0, "DD-PBE0": 7.8, "HISS": 7.3}, "range_in_decades": 0.7, "H's_rate_over_D's": 2.1}, "400 °C": {"prefactor_THz": 15.0, "log10_of_the_rate_per_second": {"r²SCAN": 8.9, "HSE06": 9.0, "DD-PBE0": 8.9, "HISS": 8.5}, "range_in_decades": 0.5, "H's_rate_over_D's": 1.8}}, "notes": ["At the end, in r²SCAN, the highest filled level lies over the conduction edge or within 0.3 eV of it, so in a larger cell the band may take its electrons."]}, {"hop": "H moves among the metals", "saddles_on_the_way": 1, "H_moves_Å": [1.83], "film's_change": {"furthest_move": "O by 1.31 Å", "move_over_0.5_Å": "3 O and 1 Zn", "bonds_broken": "2 Ga–O", "bonds_made": "2 In–O and 1 Ga–O"}, "saddle": {"its_unstable_mode_moves_most": "H", "hydrogen": [{"nearest_O_Å": 2.395, "its_metals": "In at 1.82 Å (5 O), Ga at 2.13 Å (4 O)", "Bader_charge_e": -0.43}], "atoms_within_3.5_Å_of_the_moving_H_xyz": "H 0.00 0.00 0.00; In 1.20 0.81 -1.11; Ga -1.60 -1.34 0.43; O -0.57 -2.13 -0.94; O 0.63 2.32 0.67; Ga 1.11 -2.30 -0.28; O 0.72 -1.98 1.51; O -1.79 -0.30 1.92; O 2.27 -1.07 -1.00; O -0.51 1.26 -2.35; Ga -2.15 0.93 -1.56; O -2.82 -0.64 -0.81; O -2.19 2.08 -0.12; Zn 1.94 1.47 2.00; Zn -0.55 -0.42 3.28", "imaginary_wavenumber_cm⁻¹": 93}, "end": {"hydrogen_is": "H on metal", "hydrogen": [{"nearest_O_Å": 2.424, "its_metals": "Ga at 1.60 Å (4 O)", "Bader_charge_e": -0.42}]}, "end_over_the_start_eV": {"r²SCAN": 0.34, "HSE06": 0.46, "DD-PBE0": 0.48, "HISS": 0.52}, "barrier_eV": {"r²SCAN": 0.7, "HSE06": 0.86, "DD-PBE0": 0.93, "HISS": 1.13}, "barrier's_range_across_methods": {"eV": 0.43, "percent_of_their_mean": 47}, "zero-point_change_eV": -0.11, "rates": {"100 °C": {"prefactor_THz": 57.0, "log10_of_the_rate_per_second": {"r²SCAN": 4.3, "HSE06": 2.2, "DD-PBE0": 1.2, "HISS": -1.5}, "range_in_decades": 5.7, "H's_rate_over_D's": 1.3}, "250 °C": {"prefactor_THz": 32.0, "log10_of_the_rate_per_second": {"r²SCAN": 6.7, "HSE06": 5.3, "DD-PBE0": 4.6, "HISS": 2.6}, "range_in_decades": 4.1, "H's_rate_over_D's": 1.2}, "400 °C": {"prefactor_THz": 25.0, "log10_of_the_rate_per_second": {"r²SCAN": 8.1, "HSE06": 7.0, "DD-PBE0": 6.4, "HISS": 4.9}, "range_in_decades": 3.2, "H's_rate_over_D's": 1.1}}}], "notes": ["At the start, relaxing in HSE06 led to another structure, with a move of 0.5 Å, so that has no value."]}], "note_on_the_runs": "A run of rough relaxations has up to four, with the time of all and the steps of the longest.", "run_times": ["rough r²SCAN relaxations of a search, in our DFT code, 10 runs (169 atoms): 12 to 37 s each on one H200.", "rough r²SCAN bands, with their saddles and descents, in our DFT code, 50 runs (169 atoms): 10 to 131 s each on one H200.", "r²SCAN saddle search and single point, in our DFT code, 6 runs (169 atoms): 17 to 21 s each on one H200.", "single points in HSE06, DD-PBE0, HISS, with the search for lower states, in our DFT code, 10 runs (169 atoms): 37 to 73 s each on one H200.", "HSE06 saddle search and single point, in our DFT code, 5 runs (169 atoms): 31 to 38 s each on one H200.", "r²SCAN relaxation and single point, in our DFT code, 5 runs (169 atoms): 13 to 21 s each on one H200.", "HSE06 relaxation and single point, in our DFT code, 5 runs (169 atoms): 20 to 26 s each on one H200.", "the whole cell's rough r²SCAN force constants, by finite differences, in our DFT code, 7 runs (169 atoms): 161 to 203 s each on one H200.", "the whole cell's rough r²SCAN force constants, by finite differences, in our DFT code (169 atoms): 181 s on one H100.", "single points in r²SCAN, HSE06, DD-PBE0, HISS, with the search for lower states, in our DFT code, 2 runs (169 atoms): 43 to 50 s each on one H100."]}